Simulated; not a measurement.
{"formula": "FeH2C8O8F12", "space_group": "P-1", "property": "magnetic ground state among collinear orders", "method": {"name": "r²SCAN+U+rVV10 (U = 2.5 eV on Fe)", "program": "dft", "known_error": "On oxides and halides with a U in our tests, it told rightly whether a magnet has a net moment or is an antiferromagnet in 158 of 184, missed measured ordered moments by 0.3 μB on average, and gave an order to 10 of 11 that really have none. Its competing phases and elements may have used any of our builds. Put on one zero, their energies agreed within 0.13 meV per atom in nine of ten, but about one magnetic run in fifty ended in another state."}, "notes": ["The moments are spins alone, and a site's is that within a sphere whose radius is about 0.4 of its atom's shortest bond.", "In our tests on five chlorides and bromides, the gap in r²SCAN with a U was up to 1.5 eV too narrow. We have tested no fluoride, whose gap may be several eV too narrow."], "caution": "Some of these results are doubtful; see the notes after them.", "structure": {"cell": {"a": 8.094, "b": 9.44, "c": 10.58, "alpha": 113.6, "beta": 97.06, "gamma": 92.34}, "sites": [["Fe", "2i", 0.254, 0.107, 0.4929], ["H", "2i", 0.1693, 0.1153, 0.2196], ["H", "2i", 0.3177, 0.36, 0.7753], ["C", "2i", -0.0013, 0.5358, 0.7186], ["C", "2i", 0.0765, 0.9896, 0.6938], ["C", "2i", 0.1207, 0.4093, 0.6938], ["C", "2i", 0.1777, 0.0448, 0.842], ["C", "2i", 0.3429, 0.7358, 0.1479], ["C", "2i", 0.3721, 0.245, 0.2935], ["C", "2i", 0.4341, 0.8135, 0.3002], ["C", "2i", 0.4984, 0.3458, 0.2588], ["O", "2i", 0.0772, 0.0495, 0.3142], ["O", "2i", 0.1081, 0.3019, 0.5792], ["O", "2i", 0.1486, -0.0066, 0.5994], ["O", "2i", 0.2492, 0.1791, 0.1923], ["O", "2i", 0.2321, 0.4372, 0.8022], ["O", "2i", 0.3594, 0.9071, 0.3863], ["O", "2i", 0.3964, 0.233, 0.4047], ["O", "2i", 0.4216, 0.226, 0.6768], ["F", "2i", 0.0148, 0.3904, 0.1476], ["F", "2i", 0.0562, 0.6399, 0.673], ["F", "2i", 0.1265, 0.9613, 0.9089], ["F", "2i", 0.1524, 0.526, 0.3547], ["F", "2i", 0.1542, 0.1941, 0.9147], ["F", "2i", 0.2017, 0.6517, 0.1405], ["F", "2i", 0.3008, 0.8453, 0.1026], ["F", "2i", 0.3417, 0.0362, 0.8395], ["F", "2i", 0.4025, 0.5577, 0.6256], ["F", "2i", 0.4202, 0.4294, 0.198], ["F", "2i", 0.4385, 0.6432, 0.0624], ["F", "2i", 0.4064, 0.7457, 0.8289]], "relaxed_in": "r²SCAN+U+rVV10 (U = 2.5 eV on Fe)", "starting_structure": "a measured one from the Crystallography Open Database"}, "values": {"magnetic_order": "ferromagnetic", "kind_of_order_is_decided_in_this_method": false, "net_moment_μB_per_formula_unit": 4.0, "magnetisation_T": 0.13, "site_moments_μB": {"Fe": 3.49}, "list_of_orders": [{"order": "spins opposed in half of the Fe–Fe pairs at 4.55 Å, all at 8.22 Å and none at 10.08 Å", "energy_meV_per_magnetic_atom": -0.1}, {"order": "spins opposed in half of the Fe–Fe pairs at 4.55 Å, none at 8.22 Å and all at 10.08 Å", "energy_meV_per_magnetic_atom": -0.1}, {"order": "spins opposed in half of the Fe–Fe pairs at 4.55 Å, none at 8.22 Å and none at 10.08 Å", "energy_meV_per_magnetic_atom": -0.1}, {"order": "spins opposed in half of the Fe–Fe pairs at 4.55 Å, all at 8.22 Å and all at 10.08 Å", "energy_meV_per_magnetic_atom": -0.1}, {"order": "parallel spins", "energy_meV_per_magnetic_atom": 0}, {"order": "spins opposed in all of the Fe–Fe pairs at 4.55 Å, none at 8.22 Å and none at 10.08 Å", "energy_meV_per_magnetic_atom": 0.2}]}, "ground_state": {"method": "r²SCAN+U+rVV10", "program": "dft", "energy_above_hull_meV_per_atom": 166}, "notes_on_the_results": {"notes": ["By their coarse meshes of k-points, the list's energies can be several meV off.", "The lowest orders that were compared lie within 1 meV per magnetic atom of each other, so in this method the crystal would order only below about 10 K, if at all, unless other pairs of spins couple more strongly.", "The crystal's relaxation moved far from the starting structure.", "Its volume ends 12% smaller than in the measured structure from which it began. The calculation leaves out thermal and zero-point expansion.", "The magnetic order is undecided, since the lowest states are too close to rank with confidence. One of them has opposed spins and no net moment, and the values are for another.", "No state is clearly lower than this one, of those found from 17 collinear starts. The list's distances and energies, per Fe, are from rougher runs with fewer k-points, on the structure relaxed from parallel spins. With the full k-points, and relaxed only where that promised a gain, the best other state lies 0.1 meV per Fe lower. That is so slight that parallel spins are shown by convention. In the rougher runs, an opposed order at +0.2 meV per Fe has a gap in r²SCAN+U+rVV10 that is 0.06 eV wider than parallel spins'. The list leaves out further states, from 0.0 up.", "The electrons with a U may settle in several states, and this is the lowest that a search found in this cell."]}}